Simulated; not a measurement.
{"formula": "PuRhHg", "space_group": "Cmcm", "property": "orbital make-up of the electronic states", "method": {"name": "r²SCAN, with Löwdin's projections of the states", "program": "our DFT code", "known_error": "In our tests on 61 crystals, our DFT code and VASP agreed within 0.05 eV on a centre and 1 point on a share nine times in ten, but another choice of orbitals often changes a share by 10 to 60% of itself, and typically moves a centre by 0.1 eV, or by 0.3 for an early metal's d and 0.7 for a metal's p."}, "notes": ["Our DFT code projects the states on free atoms' orbitals, made orthogonal by Löwdin's method, and our own script averages over energy, so counts and shares are approximate.", "A shell's centre is the mean energy of the middle 80% of its filled states, over all its element's atoms, and its marks are the means around their 10% and 90% points. Its count includes its share of the bonds, so a formally empty shell has one too.", "Energies are from the Fermi level, and states are counted down to −12 eV, or −17 for Pu 6d and Hg 5d. A shell may have gaps between its marks, so its centre is a mean and needn't be a level. Weight in a distant band can pull a mark far out, and the centre too.", "In reality the 5f states of Pu are much changed by spin–orbit coupling and by correlation, which are left out, so their figures are only a rough guide.", "Densities of states are of both spins, and are converged to about 5%, except beside narrow peaks and in dips. Those at the Fermi level are averaged over about 0.1 eV, so beside a steep edge they take in its tail.", "The rest of the states lies in shells that aren't named, such as most elements' outer s, or in no orbital, as between the atoms. Most metals' empty p shells aren't projected on, so their neighbours' counts and shares take in part of that weight.", "The d shell of Pu is wide enough to take in part of the neighbours' states, so its weight in the filled states and at the Fermi level can be too high.", "These states are calculated without spin–orbit coupling, which would split Hg 5d.", "The remaining notes are on the crystal's structure and ground state.", "A partly filled 5f shell has several states in r²SCAN, and a calculation can end in one that is up to 0.1 eV per atom above the lowest, with another gap and another ranking of the magnetic orders. In our tests, r²SCAN's volumes for metals with moments on plutonium ran from 6% too small to 10% too large.", "The ground state's moments on plutonium are the spins alone, without the orbital moments that spin–orbit coupling brings. The real moments on plutonium, and their order, may be quite different, and in many such metals they vanish.", "DFT can miss strong correlation in the 5f bands of plutonium, so the real states at the Fermi level may be quite different.", "r²SCAN can give a metal moments that are too large, or that the real one lacks, and can choose the wrong order."], "caution": "The crystal's structure or ground state is in some doubt; see the notes after the results.", "values": {"filled_shells": {"Pu 6d": {"electrons_per_atom": 2.5, "centre_eV": -2.69, "lower_mark_eV": -5.7, "upper_mark_eV": -0.5}, "Pu 5f": {"electrons_per_atom": 5.3, "centre_eV": -1.23, "lower_mark_eV": -2.5, "upper_mark_eV": -0.3}, "Rh 4d": {"electrons_per_atom": 8.3, "centre_eV": -2.59, "lower_mark_eV": -3.8, "upper_mark_eV": -1.1}, "Hg 5d": {"electrons_per_atom": 9.9, "centre_eV": -7.6, "lower_mark_eV": -8.2, "upper_mark_eV": -6.8}}, "states_at_the_fermi_level_per_eV_per_atom": 1.22, "mean_states_per_eV_per_atom_in_ranges_from_the_fermi_level": {"−1.5 to 0 eV": 1.49, "−0.3 to 0 eV": 1.17, "0 to 0.3 eV": 1.11, "0 to 1.5 eV": 0.89}, "shares_at_the_fermi_level_percent": {"Pu 5f": 68, "Pu 6d": 12, "Rh 4d": 10, "the rest": 10}, "states_at_the_fermi_level_per_eV_per_atom_of_its_element": {"Pu 6d": 0.44, "Pu 5f": 2.49, "Rh 4d": 0.36, "Hg 5d": 0.017}}, "structure": {"cell": {"a": 3.776, "b": 17.797, "c": 3.897}, "sites": [["Pu", "4c", 0, 0.095, 0.25], ["Rh", "4c", 0, 0.4443, 0.25], ["Hg", "4c", 0, 0.2899, 0.25]], "relaxed_in": "r²SCAN", "starting_structure": "a guess, made by putting other elements into another crystal's structure, and relaxing or resizing it with learned potentials"}, "ground_state": {"method": "r²SCAN", "program": "our DFT code", "energy_above_hull_meV_per_atom": 0, "magnetic_order": "antiferromagnetic", "kind_of_order_is_decided_in_this_method": false}, "notes_on_the_results": {"notes": ["Within 1.5 eV of the Fermi level the density of states, per eV and atom and averaged over about 0.1 eV, is highest (2.88) at −1.25 eV. It stays above half of that from −1.48 to −0.98 eV. Within 1.5 eV of the Fermi level it is lowest (0.48) at the upper end of that range.", "The remaining notes are on the crystal's structure and ground state.", "The magnetic order is undecided, since the lowest states are too close to rank with confidence."]}, "run_times": {"this_property": ["Our DFT code, r²SCAN single point with density of states (6 atoms, 900 k-points, 5,508-point k-mesh for the density of states, spin-polarised): 3.7 min on 16 vCPUs (Intel Xeon)."]}}